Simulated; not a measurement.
{"formula": "Sc2Hf3N4", "space_group": "P-3m1", "property": "plasma frequency and Fermi velocity", "method": {"name": "r²SCAN", "program": "The DFT code and BoltzTraP2 26.3.1", "known_error": "In our tests on 28 metals, its plasma frequencies missed the measured ones by 13% in the median and were mostly too high, most of all in the magnets Fe and FeSn, at 1.7 and 2.6 times the measured."}, "notes": ["BoltzTraP2 interpolated the bands from 181 irreducible k-points. The sums over the Fermi surface are at 300 K, without spin–orbit coupling. The plasma frequency is Drude's, unscreened. All electrons are taken to have one mean free path λ, which isn't calculated. Correlations that make electrons heavier are left out."], "structure": {"cell": {"a": 3.199, "c": 12.966}, "sites": [["Sc", "2d", "1/3", "2/3", 0.2038], ["Hf", "1a", 0, 0, 0], ["Hf", "2d", "1/3", "2/3", 0.5992], ["N", "2c", 0, 0, 0.3006], ["N", "2d", "1/3", "2/3", 0.9038]], "relaxed_in": "r²SCAN", "starting_structure": "a calculated one from the Alexandria database"}, "values": {"plasma_frequency_eV": 2.97, "rms_fermi_velocity_1e5_m_per_s": 3.56, "resistivity_times_mean_free_path_1e-16_ohm_m2": 21.2, "lowest_plasma_frequency_eV": 2.96, "highest_plasma_frequency_eV": 2.97, "resistivity_times_mean_free_path_along_best_axis_1e-16_ohm_m2": 21.1, "resistivity_times_mean_free_path_along_worst_axis_1e-16_ohm_m2": 21.4}, "ground_state": {"method": "r²SCAN", "program": "dft", "energy_above_hull_meV_per_atom": 11, "magnetic_order": "none"}, "notes_on_the_results": {"notes": ["The plasma frequency is 2.96 eV in the ab plane and 2.97 along c, with a root mean square of 2.97.", "The resistivity times λ is 21.1 × 10⁻¹⁶ Ω m² in the ab plane and 21.4 along c, with a harmonic mean of 21.2."]}, "run_times": {"this_property": ["r²SCAN single point with band energies (9 atoms, 432 k-points, bands at 100 k-points): 14 s on 4 vCPUs (AMD EPYC).", "r²SCAN single point with band energies, 2 runs (9 atoms, 432 k-points): 6 s (bands at 181 k-points) and 9 s (bands at 320 k-points) on 16 vCPUs (AMD EPYC).", "BoltzTraP2, band interpolation and Boltzmann transport, 2 runs (9 atoms, 4 bands): 4 s (100 irreducible k-points) and 4 s (181 irreducible k-points) on 4 vCPUs (Intel Xeon).", "Together these used 5.5 vCPU-minutes."]}}